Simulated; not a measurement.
{"formula": "La3ZnAl2", "space_group": "P4/mmm", "property": "electric field gradients and quadrupole couplings", "method": {"name": "r²SCAN", "program": "dft", "known_error": "In our tests on 74 crystals, 83 quadrupole couplings of various elements lay typically 10% from the measured ones, and within 25% four times in five, though small ones can be far off."}, "notes": ["The gradients are for atoms at rest. Vzz is the tensor's principal value of largest size. A coupling is the size of eQVzz/h, for the isotope's tabulated quadrupole moment Q (Stone, IAEA, INDC(NDS)-0833, 2021). A site's number counts its element's sites in the structure's order."], "caution": "Some of these results are doubtful; see the notes after them.", "structure": {"cell": {"a": 3.744, "c": 11.693}, "sites": [["La", "1a", 0, 0, 0], ["La", "2g", 0, 0, 0.3371], ["Zn", "1d", 0.5, 0.5, 0.5], ["Al", "2h", 0.5, 0.5, 0.1719]], "relaxed_in": "r²SCAN", "starting_structure": "a guess, made by putting other elements into a known structure and scaling its cell"}, "values": {"sites": {"La1": {"Vzz_1e21_V_per_m2": -5.67, "asymmetry": 0.0, "isotope": "139La", "quadrupole_coupling_size_MHz": 28.3, "highest_NQR_line_MHz": 6.06}, "La2": {"Vzz_1e21_V_per_m2": -1.32, "asymmetry": 0.0, "isotope": "139La", "quadrupole_coupling_size_MHz": 6.59, "highest_NQR_line_MHz": 1.41}, "Zn": {"Vzz_1e21_V_per_m2": 0.82, "asymmetry": 0.0, "isotope": "67Zn", "quadrupole_coupling_size_MHz": 2.4, "highest_NQR_line_MHz": 0.721}, "Al": {"Vzz_1e21_V_per_m2": -0.96, "asymmetry": 0.0, "Vzz_axis": "along c", "isotope": "27Al", "quadrupole_coupling_size_MHz": 3.39, "highest_NQR_line_MHz": 1.02}}}, "ground_state": {"method": "r²SCAN", "program": "dft", "energy_above_hull_meV_per_atom": 58, "magnetic_order": "none"}, "notes_on_the_results": {"notes": ["By Löwdin's projections, Al's p orbital along the axis of Vzz holds 0.78 electrons, and the two across it 0.69 each on average. These counts move charge from anions to cations, so they compare only between sites with like neighbours, and to about 0.03 electron. In our tests an imbalance of under 0.2 electron followed the gradient poorly.", "At La1, La2 and Zn, a coarser mesh of k-points may change the gradient by up to a quarter, or by 0.04 × 10²¹ V/m² where it is small."]}, "run_times": {"this_property": ["r²SCAN single point with electric field gradients (6 atoms, 2,420 k-points): 10 s on 16 vCPUs (AMD EPYC).", "r²SCAN single point with electric field gradients (6 atoms, 1,152 k-points): 18 s on 4 vCPUs (AMD EPYC).", "r²SCAN single point (6 atoms, 588 k-points): 15 s on 4 vCPUs (AMD EPYC).", "Together these used 4.9 vCPU-minutes."]}}